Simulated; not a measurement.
{"formula": "C12H12Cl2N2Zn", "space_group": "P2_1/m", "property": "band gap", "method": {"name": "HSE06, without phonons or spin–orbit coupling, but for the values that name the coupling", "program": "dft", "known_error": ""}, "notes": ["Coordinates of k are in the reciprocal axes of the conventional cell."], "values": {"band_gap_eV": 3.75, "gap_type": "direct", "valence_top_at": "zone-boundary point k = (0.5, 0, −0.5)", "conduction_bottom_at": "zone-boundary point k = (0.5, 0, −0.5)", "least_direct_gap_eV": 3.75, "band_gap_with_spin_orbit_eV": 3.75}, "structure": {"cell": {"a": 7.424, "b": 11.218, "c": 7.893, "beta": 108.59}, "sites": [["N", "4f", 0.2176, 0.1315, 0.4341], ["H", "4f", 0.0582, 0.0006, 0.7924], ["H", "4f", 0.0738, 0.6351, 0.2526], ["H", "4f", 0.1457, 0.5165, 0.1416], ["H", "4f", 0.2887, 0.6547, 0.5553], ["H", "4f", 0.4971, 0.5621, 0.8322], ["H", "4f", 0.5212, 0.1595, 0.8524], ["Zn", "2e", 0.1009, 0.25, 0.233], ["C", "4f", 0.0848, 0.5385, 0.2471], ["C", "4f", 0.2047, 0.0123, 0.421], ["C", "4f", 0.3031, 0.5589, 0.5652], ["C", "4f", 0.327, 0.1841, 0.5857], ["C", "4f", 0.4182, 0.5063, 0.721], ["C", "4f", 0.4317, 0.117, 0.732], ["Cl", "2e", 0.2575, 0.25, 0.0373], ["Cl", "2e", 0.7885, 0.25, 0.12]], "relaxed_in": "r²SCAN+rVV10", "starting_structure": "a measured one from the Crystallography Open Database"}, "ground_state": {"method": "r²SCAN+rVV10", "program": "dft", "energy_above_hull_meV_per_atom": 150, "band_gap_eV": 3.05, "magnetic_order": "none"}, "notes_on_the_results": {"notes": ["The conduction bands are as low at a point near k = (0.3, 0, 0.34), to within 0.01 eV.", "Spin–orbit coupling doesn't change the gap in r²SCAN on this structure, and so is taken not to change HSE06's.", "The remaining notes are on the crystal's structure and ground state.", "Its volume ends 6% smaller than in the measured structure from which it began. The calculation leaves out thermal and zero-point expansion."]}, "run_times": {"this_property": ["HSE06 single point with band energies (58 atoms, 12 k-points, bands at 8 k-points): 24 s on 32 vCPUs (AMD EPYC).", "r²SCAN single point, 2 runs (58 atoms): 7 s (20 k-points) and 14 s (60 k-points) on 16 vCPUs (AMD EPYC).", "r²SCAN single point with band energies, 3 runs (58 atoms, 20 k-points): from 9 s (bands at 10 k-points) to 23 s (bands at 70 k-points) on 16 vCPUs, summing to 48 s.", "r²SCAN+SOC single point with band energies (58 atoms, 20 k-points, with a search for the band edges over many further k-points): 28 s on 16 vCPUs (AMD EPYC).", "Together these used 39 vCPU-minutes.", "Of these, the runs added for a study of the band edges with spin–orbit coupling (methods run: r²SCAN, r²SCAN+SOC) used 26 vCPU-minutes.", "A calculation may also rest on runs that weren't added for it."]}}